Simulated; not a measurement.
{"formula": "Y2MoO6", "space_group": "I4_1/acd", "property": "lattice thermal conductivity", "of": {"temperature_K": 300}, "method": {"name": "the phonons' Boltzmann equation with three-phonon, four-phonon and isotope scattering, and wave-like tunnelling between branches, on forces from r²SCAN", "program": "The DFT code, phono3py 4.13 and FourPhonon 1.3, with our own scripts for the force constants", "known_error": "In our test of r²SCAN near 300 K on 7 crystals with such strongly damped phonons, it was typically a factor of 1.4 from the measured value, and mostly too low."}, "notes": ["The crystal is taken as perfectly ordered, and any mixing of its elements on one kind of site, as in a solid solution, would usually lower the conductivity, and greatly if their masses differ widely.", "The conductivity is a mean over directions, for the perfect lattice as it is at 0 K, whether or not that survives to this temperature.", "The force constants were fitted to the forces in 40 randomly displaced supercells, with Born charges found by perturbation theory with r²SCAN.", "The strongest bonds set the cubic forces' share, which says little of a loosely held atom.", "The carriers' medians are weighted by the heat that each mode carries, and that of the free path needn't be the product of the other two. These medians follow whichever modes still carry the heat, so more scattering can raise them.", "Branches are counted from the lowest at each wavevector.", "The phonons' mesh has 150 wavevectors, and a listed mode's share of the heat is that of all its equivalent wavevectors together. The modes nearest Γ also stand for the longer waves that the mesh misses, so their shares, and those of the lowest frequencies, depend on the mesh.", "Tunnelling between branches is in the conductivity, and is left out of the shares of the heat and of the medians.", "An element's sites are numbered in the order in which the structure lists them.", "Wavevectors q are in the reciprocal axes of the conventional cell.", "The remaining notes are on the crystal's structure and ground state.", "The gap in r²SCAN is typically 20 to 30% too narrow, by our tests."], "caution": "Some of these results are doubtful; see the notes after them.", "structure": {"origin_choice": 2, "cell": {"a": 5.474, "c": 30.93}, "sites": [["Y", "16d", 0, 0.25, 0.0366], ["Mo", "8a", 0, 0.25, 0.375], ["O", "16e", 0.2424, 0, 0.25], ["O", "32g", 0.1738, 0.0716, 0.8377]], "relaxed_in": "r²SCAN", "starting_structure": "a guess, made by putting other elements into another crystal's structure, and relaxing or resizing it with learned potentials"}, "values": {"conductivity_W_per_m_K": 2.5, "conductivity_by_axis_W_per_m_K": {"a": 3.0, "b": 3.0, "c": 1.6}, "isotopically_pure_conductivity_W_per_m_K": 2.5, "conductivity_in_100_nm_grains_W_per_m_K": 2.4, "conductivity_by_axis_within_one_100_nm_grain_W_per_m_K": {"a": 2.9, "b": 2.9, "c": 1.4}, "frequency_below_which_heat_is_carried_in_100_nm_grains_cm-1": {"50%": 171, "90%": 505}, "percent_of_heat_by_the_lowest_three_branches_in_100_nm_grains": 18, "lattice_thermal_diffusivity_mm2_per_s": 1.0, "isochoric_heat_capacity_MJ_per_m3_K": 2.45, "heat_carriers": {"median_free_path_nm": 1.9, "median_speed_km_per_s": 2.6, "median_lifetime_ps": 0.82, "percent_of_heat_capacity_that_carries_half_the_heat": 9.1}, "frequency_below_which_heat_is_carried_cm-1": {"50%": 157, "90%": 490}, "percent_of_heat_by_frequency_cm-1": {"0 to 100": 39, "100 to 200": 17, "200 to 300": 12, "300 to 400": 10, "400 to 500": 12, "500 to 600": 7, "over 600": 3}, "percent_of_heat_by_branch": {"1": 5, "2": 7, "3": 9, "4": 5, "5": 4, "6": 2, "7 to 108": 68}, "modes_that_carry_the_most_heat": [{"branch": 3, "at": "q = (0, 0, 1/3)", "equivalent_wavevectors": 2, "frequency_cm-1": 25, "speed_km_per_s": 6.9, "lifetime_ps": 42, "percent_of_heat": 5.4}, {"branch": 5, "at": "q = (0, 0, 2/3)", "equivalent_wavevectors": 2, "frequency_cm-1": 50, "speed_km_per_s": 6.8, "lifetime_ps": 13, "percent_of_heat": 2.2}, {"branch": 1, "at": "q = (1/5, 0, 1/3)", "equivalent_wavevectors": 8, "frequency_cm-1": 34, "speed_km_per_s": 3.4, "lifetime_ps": 3.0, "percent_of_heat": 1.9}, {"branch": 2, "at": "q = (1/5, 0, 2/3)", "equivalent_wavevectors": 8, "frequency_cm-1": 45, "speed_km_per_s": 3.4, "lifetime_ps": 3.5, "percent_of_heat": 1.9}, {"branch": 2, "at": "q = (1/5, 0, 1/3)", "equivalent_wavevectors": 8, "frequency_cm-1": 35, "speed_km_per_s": 2.7, "lifetime_ps": 3.4, "percent_of_heat": 1.7}, {"branch": 1, "at": "q = (1/5, 0, 2/3)", "equivalent_wavevectors": 8, "frequency_cm-1": 39, "speed_km_per_s": 2.8, "lifetime_ps": 3.3, "percent_of_heat": 1.3}, {"branch": 4, "at": "q = (1/5, 0, 1/3)", "equivalent_wavevectors": 8, "frequency_cm-1": 66, "speed_km_per_s": 3.3, "lifetime_ps": 1.9, "percent_of_heat": 1.2}, {"branch": 4, "at": "q = (1/5, 0, 0)", "equivalent_wavevectors": 4, "frequency_cm-1": 66, "speed_km_per_s": 3.9, "lifetime_ps": 2.4, "percent_of_heat": 1.2}], "heat_capacity_weighted_anharmonic_linewidth_percent_of_frequency": 4.2, "cubic_forces_at_classical_thermal_displacements_percent_of_harmonic": 13, "four_phonon_percent_of_heat_carrying_phonons_scattering": 11, "tunnelling_percent_of_conductivity": 27}, "ground_state": {"method": "r²SCAN", "program": "dft", "energy_above_hull_meV_per_atom": 18, "magnetic_order": "none"}, "notes_on_the_results": {"notes": ["The conductivity would be 12% higher without four-phonon scattering, and unchanged in the relaxation-time approximation.", "Our own correction for the longest sound waves, which phono3py's mesh samples poorly, has taken 4% off the conductivity.", "The grains' walls are taken to scatter every phonon. The conductivity in grains includes 0.69 W/(m K) of tunnelling, which was calculated again with the walls' scattering added to the modes' widths. The values by axis within one grain include tunnelling.", "Tunnelling isn't calculated again for the mean values without four-phonon scattering and with one isotope of each element, but is held at 0.69 W/(m K).", "By the fitted force constants, the lowest optical mode at Γ is 29 cm⁻¹, moving the atoms mostly perpendicular to c, with 39% of its kinetic energy on Mo, 35% on Y and 27% on O (20% on O2); and the lowest mode of the waves that double the cell, at the zone-boundary point q = (0, 0, 1), is 21 cm⁻¹, moving the atoms mostly perpendicular to c, with 43% of its kinetic energy on Y, 31% on Mo and 26% on O (18% on O2). Under 40 cm⁻¹ the fit can be off by tens of cm⁻¹, and can hide a weak instability. A mode can be low because its atoms are heavy, so these shares needn't show which atom is held most loosely.", "At 300 K its phonons are strongly damped. Heat then also shifts their frequencies, which is left out, and can change the value by a third or more.", "A separate calculation of its harmonic spectrum, by frozen waves, found no imaginary mode at its own wavevectors.", "The remaining notes are on the crystal's structure and ground state.", "The crystal lies 18 meV per atom above another structure of this formula, a measured one (COD 1533443) in space group C2/c."]}, "run_times": {"this_property": ["Drawing of randomly displaced supercells: 3 s on 4 vCPUs (AMD EPYC).", "r²SCAN single point, 44 runs: from 11 s (108 atoms, 2 k-points) to 2.0 min (180 atoms, 3 k-points) on 16 vCPUs, summing to 20 min.", "r²SCAN DFPT permittivity and Born charges with their ground state (36 atoms, 49 k-points, further k-points of its own for the field's response): 32 s on 16 vCPUs (AMD EPYC).", "phono3py and FourPhonon, phonon Boltzmann transport with three-phonon scattering and randomly sampled four-phonon processes, after a fit of force constants to given forces (36 atoms, 150 three-phonon q-points): 6.7 min on 16 vCPUs (AMD EPYC).", "Together these used 7.2 vCPU-hours."]}}